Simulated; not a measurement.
{"material": "amorphous Al₂O₃", "defect": "interstitial Cl", "method": "These results are calculated by density functional theory, in the hybrid HSE06 unless a key names another functional. The film is modelled by 6 periodic cells, with no surface, which were chosen from 8 for a low energy and a wide gap. First the learned potential PET-MAD-S 1.6 quenched them from the melt at about 60 K/ps, with springs to keep hot anions from pairing. r²SCAN then aged each by keeping whichever of over 100 local disturbances lowered it, and r²SCAN+rVV10 relaxed it to zero stress. Plain r²SCAN then relaxed its atoms once more. Each site is a random hollow of a cell. The film only relaxes about the defect, and isn't melted or annealed with it, so an impurity that was there during growth may be bonded otherwise. The search can move the defect by a bond or more, and to another place at each charge. Our plane-wave PAW DFT code relaxed each charge at fixed volume and spin, first in r²SCAN (500 eV) from distorted starts and from the neighbouring charges' structures, and then in HSE06 (450 eV) from the best of those, at the k-point (¼, ¼, ¼), with Γ too for the band edges. Spin–orbit coupling and zero-point motion are left out. Charged cells have Kumagai and Oba's correction, and vertical levels that of Gake et al., both in our own code, with the film's dielectric constants from perturbation theory in r²SCAN, at Γ in one to three of its cells.", "known_error": "In our tests, mostly on vacancies, H and main-group guests in oxides and nitrides, a site's thermodynamic level in HSE06 moved by 0.05 eV in VASP at the same structures (root mean square), by 0.2 in a cell four times as large, and by 0.2 with 60% more starts, which moved a mean of six sites by 0.1. Most hardly moved, and a few by 1 eV or more. Those starts moved HSE06's vertical levels by 0.4 eV, and formation energies in both HSE06 and r²SCAN by 0.2, apart from two sites in Si₃N₄. Where we compared them, HSE06's gaps of such cells lay from about 1.5 eV under measured ones (SiO₂ and AlN) to about 1 over (Nb₂O₅), so whether a level near an edge is in a real film's gap isn't settled.", "check_against_measurements": "In HSE06, eleven vertical levels in amorphous oxides were 0.9 eV from measured absorption, photoemission and detrapping energies (root mean square), which misses our bar of 0.6, though an absorption also has the attraction that these leave out. The error in a change was 1.2 eV, against 2.1 for predicting none. HSE06's thermodynamic levels in two silicate glasses failed against redox potentials in melts: under 80% of pairs were in order, and changes were worse than predicting none. A melt compensates each charge and these cells don't, and the errors follow the defect's charge, by about 1 eV for each unit.", "definitions": "A level is the Fermi level at which two relaxed charges are equal in energy, whatever barrier lies between them. A vertical level keeps the atoms of its first charge, and has no attraction between electron and hole. Each method's edges are its own highest filled and lowest empty levels of the same cell with nothing added. They can be tail states, and they and the film's own traps can lie on the miscoordinated atoms that a fast quench leaves. U is the level at which a charge gains an electron less that at which it loses one. It is given only at sites where every carrier is on or beside the defect, so its mean needn't be the difference of the mean levels. A carrier counts as spread if under about half of it lies in a sphere of 15 atoms' volume. So small a cell can't hold a shallow, hydrogen-like state. A state with no unpaired electron is spin-restricted. Each method has its own state of each charge, which is the lowest that it found, except that one with a spread carrier has to be 0.7 eV lower to count, and one with a carrier trapped elsewhere 0.5 eV. Charges that weren't tried can be lower, as the film itself can trap further carriers. A bond is any contact within 0.45 Å of the covalent radii's sum that no third atom bridges at over 80°. Formation energies have the Fermi level at the method's own valence edge, and exchange atoms with Cl₂ molecules. They leave out what the glass itself gained, where undoing the defect shows a gain.", "charges_tried": ["+1", "0", "−1"], "sites": 6, "levels": [{"charges": "+1/0", "above_valence_edge_in_hse06_ev": {"mean": 1.91, "standard_deviation": 0.5, "sites": 6}, "below_conduction_edge_in_hse06_ev": {"mean": 3.55, "standard_deviation": 0.57, "sites": 6}, "above_valence_edge_by_site_in_hse06_ev": [1.79, 1.98, 1.11, 2.33, 2.52, 1.73], "above_valence_edge_in_r2scan_ev": {"mean": 0.85, "standard_deviation": 0.55, "sites": 6}}, {"charges": "0/−1", "above_valence_edge_in_hse06_ev": {"mean": 1.26, "standard_deviation": 0.22, "sites": 6}, "below_conduction_edge_in_hse06_ev": {"mean": 4.21, "standard_deviation": 0.29, "sites": 6}, "above_valence_edge_by_site_in_hse06_ev": [1.43, 0.94, 1.04, 1.5, 1.36, 1.27], "above_valence_edge_in_r2scan_ev": {"mean": 0.49, "standard_deviation": 0.23, "sites": 6}}, {"charges": "+1/−1", "above_valence_edge_in_hse06_ev": {"mean": 1.58, "standard_deviation": 0.32, "sites": 6}, "below_conduction_edge_in_hse06_ev": {"mean": 3.88, "standard_deviation": 0.4, "sites": 6}, "above_valence_edge_by_site_in_hse06_ev": [1.61, 1.46, 1.08, 1.92, 1.94, 1.5], "above_valence_edge_in_r2scan_ev": {"mean": 0.67, "standard_deviation": 0.35, "sites": 6}}], "vertical_levels": [{"from_charge": "+1", "to_charge": "0", "above_valence_edge_in_hse06_ev": {"mean": 5.44, "standard_deviation": 0.43, "sites": 5}, "below_conduction_edge_in_hse06_ev": {"mean": 0.05, "standard_deviation": 0.43, "sites": 5}, "above_valence_edge_by_site_in_hse06_ev": [5.47, 5.78, 4.88, 5.92, null, 5.14], "notes_on_hse06": ["At 2 of the 6 sites it lies within the conduction band.", "At 1 of the 6 sites there is no value, as a carrier lay away from the defect, the orbital nearest the gap wasn't the defect's, the changed state wasn't found on it, or a calculation failed. The mean leaves such sites out."]}, {"from_charge": "0", "to_charge": "+1", "above_valence_edge_in_hse06_ev": {"mean": -0.67, "sites": 1}, "below_conduction_edge_in_hse06_ev": {"mean": 5.99, "sites": 1}, "above_valence_edge_by_site_in_hse06_ev": [null, null, null, null, -0.67, null], "notes_on_hse06": ["At 5 of the 6 sites there is no value, as a carrier lay away from the defect, the orbital nearest the gap wasn't the defect's, the changed state wasn't found on it, or a calculation failed. The mean leaves such sites out.", "At 1 of the 6 sites it lies within the valence band."]}, {"from_charge": "0", "to_charge": "−1", "above_valence_edge_in_hse06_ev": {"mean": 3.4, "standard_deviation": 0.42, "sites": 6}, "below_conduction_edge_in_hse06_ev": {"mean": 2.07, "standard_deviation": 0.48, "sites": 6}, "above_valence_edge_by_site_in_hse06_ev": [3.6, 2.96, 2.98, 3.61, 4.01, 3.21]}, {"from_charge": "−1", "to_charge": "0", "above_valence_edge_in_hse06_ev": {"mean": -0.05, "sites": 1}, "below_conduction_edge_in_hse06_ev": {"mean": 5.49, "sites": 1}, "above_valence_edge_by_site_in_hse06_ev": [null, null, null, -0.05, null, null], "notes_on_hse06": ["At 5 of the 6 sites there is no value, as a carrier lay away from the defect, the orbital nearest the gap wasn't the defect's, the changed state wasn't found on it, or a calculation failed. The mean leaves such sites out.", "At 1 of the 6 sites it lies within the valence band."]}], "u_by_charge_in_hse06_ev": {"0": {"mean": -0.65, "standard_deviation": 0.42, "sites": 6}}, "states_in_hse06": [{"charge": "+1", "sites_by_where_its_carriers_lie": {"on or beside the defect": 6}, "sites_where_it_is_the_lowest_of_the_charges_tried_somewhere_in_the_gap": 6, "sites_by_unpaired_electrons": {"0": 6}, "sites_with_a_new_bond_between_anions": {"Cl–O": 6}, "bonds_of_the_added_Cl": {"O": {"mean_number": 1.2, "mean_length_angstrom": 1.72}, "Al": {"mean_number": 0.5, "mean_length_angstrom": 2.47}}, "formation_energy_in_hse06_ev": {"mean": 0.49, "standard_deviation": 0.56, "sites": 6}, "formation_energy_in_r2scan_ev": {"mean": 1.21, "standard_deviation": 0.59, "sites": 6}}, {"charge": "0", "sites_by_where_its_carriers_lie": {"on or beside the defect": 6}, "sites_where_it_is_the_lowest_of_the_charges_tried_somewhere_in_the_gap": 0, "sites_by_unpaired_electrons": {"1": 6}, "sites_by_element_with_most_spin": {"O": 5, "Cl": 1}, "spin_on_the_added_Cl_where_the_state_has_unpaired_electrons": {"mean": 0.38, "standard_deviation": 0.09, "sites": 6}, "bonds_of_the_added_Cl": {"Al": {"mean_number": 1.5, "mean_length_angstrom": 2.39}}, "formation_energy_in_hse06_ev": {"mean": 2.4, "standard_deviation": 0.86, "sites": 6}, "formation_energy_in_r2scan_ev": {"mean": 2.07, "standard_deviation": 0.92, "sites": 6}}, {"charge": "−1", "sites_where_it_is_the_lowest_of_the_charges_tried_somewhere_in_the_gap": 6, "sites_by_unpaired_electrons": {"0": 6}, "bonds_of_the_added_Cl": {"Al": {"mean_number": 2.7, "mean_length_angstrom": 2.44}}, "formation_energy_in_hse06_ev": {"mean": 3.65, "standard_deviation": 0.91, "sites": 6}, "formation_energy_in_r2scan_ev": {"mean": 2.56, "standard_deviation": 0.97, "sites": 6}}], "film": {"cells": 6, "atoms_in_a_cell": {"Al": 44, "O": 66}, "atoms_of_all_its_cells_by_number_of_bonds_in_r2scan": {"Al": {"4": 123, "5": 122, "6": 19}, "O": {"2": 13, "3": 342, "4": 41}}, "density_in_r2scan_rvv10_g_per_cm3": 3.18, "static_dielectric_constant_in_r2scan": 7.95, "electronic_dielectric_constant_in_r2scan": 2.79, "gap_in_hse06_ev": 5.46, "gap_in_r2scan_ev": 4.36, "cells_found_to_trap_one_hole_stably_with_nothing_added_in_hse06": "6 of 6", "level_of_that_hole_above_valence_edge_in_hse06_ev": {"mean": 0.62, "standard_deviation": 0.25, "sites": 6}, "cells_found_to_trap_one_electron_stably_with_nothing_added_in_hse06": "0 of 6"}, "run_times": ["a batch of r²SCAN relaxations in our DFT code, 88 runs (110 to 111 atoms): 11 to 617 s each on 16 vCPUs (AMD EPYC).", "a batch of r²SCAN single points in our DFT code, 6 runs (110 atoms): 9 to 12 s each on 16 vCPUs (AMD EPYC).", "a batch of HSE06 relaxations in our DFT code, 31 runs (2 to 111 atoms): 10 to 437 s each on 16 vCPUs (AMD EPYC).", "a batch of HSE06 single points in our DFT code, 12 runs (110 to 111 atoms): 19 to 401 s each on 16 vCPUs (AMD EPYC)."]}